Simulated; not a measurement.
{"material": "amorphous Si oxynitride with 21% N", "nominal_atomic_percent": {"N": 13.53, "O": 50.89, "Si": 35.59}, "how_its_cells_were_made": "The learned potential PET-MAD-S 1.6 cooled 6 melts of about 103 atoms (starting temperature 4000 to 4400 K) at 88 to 96 K/ps, with its pressure corrected to DFT's, to 45% of their starting temperature, and then to 300 K in a few ps. VASP, in r²SCAN+rVV10 without spin, then relaxed each glass's atoms and volume at 0 K. Springs kept the hot anions from pairing. So fast a quench leaves more disorder than a real glass has, and the composition may really crystallise or unmix.", "cell": "Number 1 of 6. One cell's values scatter about the glass's.", "atoms_in_the_cell": {"N": 14, "O": 51, "Si": 36}, "structure": {"method": "A learned potential's quench, last relaxed in r²SCAN+rVV10 by our DFT code.", "cubic_cell_side_angstrom": 11.343, "positions_angstrom": {"N": [[10.46, 0.76, 8.24], [6.94, 4.14, 8.6], [8.2, 3.89, 10.63], [7.59, 2.69, 3.89], [5.67, 7.46, 3.32], [8.29, 6.74, 9.21], [7.84, 1.01, 9.9], [1.83, 0.71, 7.45], [6.61, 6.38, 10.88], [8.93, 2.6, 7.8], [2.61, 3.55, 6.52], [8.4, 0.16, 3.26], [4.05, 6.08, 5.45], [0.2, 2.58, 6.13]], "O": [[3.59, 0.85, 5.42], [5.69, 2.49, 10.36], [8.2, 6.59, 2.28], [1.46, 4.97, 4.86], [4.78, 8.71, 5.51], [4.15, 8.0, 7.94], [8.15, 9.77, 5.56], [4.04, 9.06, 10.35], [9.07, 1.1, 5.35], [4.72, 9.44, 1.54], [1.03, 8.04, 6.81], [3.57, 2.3, 0.6], [3.48, 0.83, 2.74], [10.41, 0.03, 1.48], [8.09, 10.58, 0.79], [10.41, 2.09, 3.08], [7.41, 6.35, 4.82], [8.7, 4.69, 6.23], [9.91, 6.71, 4.38], [10.41, 2.64, 0.52], [4.76, 4.55, 0.31], [8.53, 3.75, 1.9], [4.11, 6.38, 9.92], [2.26, 10.0, 5.6], [9.46, 9.17, 2.85], [6.59, 2.92, 6.34], [2.14, 2.57, 4.02], [0.56, 2.96, 8.52], [6.45, 9.11, 7.48], [0.73, 9.86, 8.73], [7.85, 11.34, 7.52], [9.96, 5.37, 0.53], [1.99, 7.67, 9.34], [6.34, 4.91, 2.86], [4.26, 6.96, 1.04], [8.93, 7.85, 0.21], [11.21, 10.35, 6.34], [5.64, 11.09, 11.09], [9.01, 9.13, 8.12], [0.28, 8.68, 4.29], [3.05, 11.1, 0.38], [10.8, 7.23, 2.06], [1.23, 1.45, 1.45], [9.25, 7.12, 6.7], [4.93, 2.56, 4.24], [6.08, 2.65, 1.57], [7.22, 9.27, 10.19], [6.49, 0.53, 5.14], [10.86, 7.44, 8.84], [3.32, 7.97, 3.4], [4.18, 10.54, 7.33]], "Si": [[2.79, 1.07, 1.29], [7.21, 2.73, 9.84], [10.43, 7.97, 3.46], [1.32, 3.36, 5.18], [10.97, 1.55, 1.61], [2.87, 5.06, 5.75], [7.22, 10.85, 10.8], [9.34, 3.88, 0.53], [7.53, 5.29, 9.76], [6.93, 6.36, 3.27], [0.84, 9.22, 5.69], [0.35, 11.09, 7.74], [3.54, 1.71, 4.08], [9.38, 7.54, 8.22], [9.1, 10.57, 2.07], [9.47, 6.74, 1.26], [4.36, 10.16, 0.14], [3.59, 7.81, 9.42], [1.61, 2.45, 7.36], [6.35, 2.15, 4.95], [4.48, 8.0, 2.23], [9.01, 1.69, 3.81], [8.77, 0.96, 8.43], [0.83, 8.26, 8.42], [4.9, 9.1, 7.05], [4.41, 7.45, 4.57], [4.97, 6.07, 11.24], [7.76, 3.7, 7.16], [10.61, 2.39, 7.58], [8.85, 6.16, 5.5], [5.01, 2.98, 0.39], [2.97, 11.18, 6.47], [7.87, 9.77, 7.18], [7.98, 11.23, 4.89], [7.68, 7.72, 10.51], [7.07, 3.51, 2.52]]}}, "density": {"method": "The volume that VASP's r²SCAN+rVV10 gave after the learned potential's quench.", "known_error": "It was 4% from the measured density (root mean square) in 45 oxide glasses and dense films.", "g_per_cm3": 2.3}, "thermal_conductivity": {"method": "Calculated by the harmonic theory of Allen and Feldman, in r²SCAN+rVV10 without spin, by our plane-wave PAW DFT code. That relaxed the cell's atoms again at its volume, to 0.003 eV/Å, and found its force constants by perturbation theory, at 500 eV and Γ. They were interpolated to 4×4×4 wavevectors, with the long-ranged forces of the Born charges. A mode's diffusivity sums its couplings to the others by the heat flux, and we gave that sum's delta function a Gaussian's standard deviation of 1.6 meV, which is four spacings of the lower half of the modes. The modes have Bose–Einstein statistics, and the structure is frozen at every temperature. Anharmonicity, the long free paths of sound waves, any electrons' heat and a film's interfaces are left out.", "known_error": "It usually reads low, and it failed its check on films. For about 55 bulk oxide glasses at room temperature, it gave a median 0.8 of the measured value, and 0.65 to 1.1 for eight in ten. About a quarter of those were measured as diffusivities, which we multiplied by our own heat capacities. For 19 oxide and nitride films the median was 0.8 too, but that range was 0.5 to 1.6, and it predicted the changes between one laboratory's films no better than assuming none. In–Zn and In–Ga–Zn oxides read 0.45 to 0.75, and no oxide of Hf or Zr could be checked. Other temperatures are nearly unchecked, and the cold values can be much lower still, as Si₃N₄'s was at 100 K.", "cautions": ["Some of these results are doubtful; see the notes after them."], "at_300_k_w_per_m_k": 0.895, "along_x_y_and_z_at_300_k_w_per_m_k": [0.875, 0.945, 0.866], "by_temperature_w_per_m_k": {"100 K": 0.411, "150 K": 0.589, "200 K": 0.72, "250 K": 0.819, "300 K": 0.895, "400 K": 1.0, "500 K": 1.07, "600 K": 1.11}, "notes_on_the_results": {"cautions": ["In this cell, some interpolated modes away from Γ are imaginary, and are left out."]}}, "dielectric_response": {"method": "Perturbation theory in r²SCAN+rVV10 by our DFT code, on a shifted 2×2×2 mesh, with the ions' part from the harmonic modes at Γ. One soft mode can dominate that part in a cell.", "known_error": "These weren't themselves checked against measurements. In 356 oxide cells both constants were a median 2% above those of a method in VASP, whose static constant erred by about 25% against measured oxides. That one was 1.6 to 1.8 times too high for five of nine films with much La or Zr, and only 0.4 to 0.6 of the four highest measured constants, those of Nb₂O₅, SrTa₂O₆, LaLuO₃ and a bismuth borate.", "electronic_dielectric_constant": 2.42, "static_dielectric_constant": 4.3, "mean_born_charges_e": {"N": -1.96, "O": -1.66, "Si": 3.11}}, "run_times": ["r²SCAN+rVV10 relaxation, perturbation theory with a field and Allen–Feldman sums in our DFT code (101 atoms): 452 s on 16 vCPUs (AMD EPYC)."]}